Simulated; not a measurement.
{"formula": "C8H26O4Pt2", "space_group": "P-1", "property": "electric field gradients and quadrupole couplings", "method": {"name": "r²SCAN+rVV10", "program": "dft", "known_error": "In our tests on 74 crystals, 83 quadrupole couplings of various elements lay typically 10% from the measured ones, and within 25% four times in five, though small ones can be far off."}, "notes": ["The gradients are for atoms at rest. Vzz is the tensor's principal value of largest size. A coupling is the size of eQVzz/h, for the isotope's tabulated quadrupole moment Q (Stone, IAEA, INDC(NDS)-0833, 2021). A site's number counts its element's sites in the structure's order.", "Spin–orbit coupling is left out, which can move the gradients at and beside Pt. In our tests it moved some heavy elements' by next to nothing, and Bi's in Bi₂Se₃ by over half.", "Our tests had no ²H. Where water or a CH₃, NH₃ or NH₄ group turns, a measured coupling is an average, and can be far smaller.", "The remaining notes are on the crystal's structure and ground state.", "In a crystal of molecules, the gap in r²SCAN+rVV10 was typically 35 to 45% narrower than by G₀W₀ in our tests."], "caution": "Some of these results are doubtful; see the notes after them.", "values": {"sites": {"Pt1": {"Vzz_1e21_V_per_m2": null}, "Pt2": {"Vzz_1e21_V_per_m2": null}, "H1": {"Vzz_1e21_V_per_m2": 2.71, "asymmetry": 0.07, "isotope": "2H", "quadrupole_coupling_size_MHz": 0.187, "highest_NQR_line_MHz": 0.144}, "H2": {"Vzz_1e21_V_per_m2": 3.43, "asymmetry": 0.05, "isotope": "2H", "quadrupole_coupling_size_MHz": 0.237, "highest_NQR_line_MHz": 0.181}, "H3": {"Vzz_1e21_V_per_m2": 2.74, "asymmetry": 0.08, "isotope": "2H", "quadrupole_coupling_size_MHz": 0.19, "highest_NQR_line_MHz": 0.146}, "H4": {"Vzz_1e21_V_per_m2": 2.89, "asymmetry": 0.0, "isotope": "2H", "quadrupole_coupling_size_MHz": 0.2, "highest_NQR_line_MHz": 0.15}, "H5": {"Vzz_1e21_V_per_m2": 2.82, "asymmetry": 0.0, "isotope": "2H", "quadrupole_coupling_size_MHz": 0.195, "highest_NQR_line_MHz": 0.146}, "H6": {"Vzz_1e21_V_per_m2": 2.81, "asymmetry": 0.01, "isotope": "2H", "quadrupole_coupling_size_MHz": 0.194, "highest_NQR_line_MHz": 0.146}, "H7": {"Vzz_1e21_V_per_m2": 2.7, "asymmetry": 0.08, "isotope": "2H", "quadrupole_coupling_size_MHz": 0.186, "highest_NQR_line_MHz": 0.143}, "H8": {"Vzz_1e21_V_per_m2": 2.69, "asymmetry": 0.08, "isotope": "2H", "quadrupole_coupling_size_MHz": 0.186, "highest_NQR_line_MHz": 0.143}, "H9": {"Vzz_1e21_V_per_m2": 3.14, "asymmetry": 0.18, "isotope": "2H", "quadrupole_coupling_size_MHz": 0.217, "highest_NQR_line_MHz": 0.172}, "H10": {"Vzz_1e21_V_per_m2": 2.84, "asymmetry": 0.01, "isotope": "2H", "quadrupole_coupling_size_MHz": 0.196, "highest_NQR_line_MHz": 0.147}, "H11": {"Vzz_1e21_V_per_m2": 2.83, "asymmetry": 0.0, "isotope": "2H", "quadrupole_coupling_size_MHz": 0.196, "highest_NQR_line_MHz": 0.147}, "H12": {"Vzz_1e21_V_per_m2": 2.85, "asymmetry": 0.01, "isotope": "2H", "quadrupole_coupling_size_MHz": 0.197, "highest_NQR_line_MHz": 0.148}, "H13": {"Vzz_1e21_V_per_m2": 2.88, "asymmetry": 0.0, "isotope": "2H", "quadrupole_coupling_size_MHz": 0.199, "highest_NQR_line_MHz": 0.149}, "H14": {"Vzz_1e21_V_per_m2": 2.72, "asymmetry": 0.09, "isotope": "2H", "quadrupole_coupling_size_MHz": 0.188, "highest_NQR_line_MHz": 0.145}, "H15": {"Vzz_1e21_V_per_m2": 2.77, "asymmetry": 0.08, "isotope": "2H", "quadrupole_coupling_size_MHz": 0.191, "highest_NQR_line_MHz": 0.147}, "H16": {"Vzz_1e21_V_per_m2": 2.83, "asymmetry": 0.01, "isotope": "2H", "quadrupole_coupling_size_MHz": 0.196, "highest_NQR_line_MHz": 0.147}, "H17": {"Vzz_1e21_V_per_m2": 2.85, "asymmetry": 0.0, "isotope": "2H", "quadrupole_coupling_size_MHz": 0.197, "highest_NQR_line_MHz": 0.148}, "H18": {"Vzz_1e21_V_per_m2": 2.83, "asymmetry": 0.01, "isotope": "2H", "quadrupole_coupling_size_MHz": 0.196, "highest_NQR_line_MHz": 0.147}, "H19": {"Vzz_1e21_V_per_m2": 2.68, "asymmetry": 0.07, "isotope": "2H", "quadrupole_coupling_size_MHz": 0.185, "highest_NQR_line_MHz": 0.142}, "H20": {"Vzz_1e21_V_per_m2": 2.73, "asymmetry": 0.07, "isotope": "2H", "quadrupole_coupling_size_MHz": 0.189, "highest_NQR_line_MHz": 0.145}, "H21": {"Vzz_1e21_V_per_m2": 2.78, "asymmetry": 0.01, "isotope": "2H", "quadrupole_coupling_size_MHz": 0.192, "highest_NQR_line_MHz": 0.145}, "H22": {"Vzz_1e21_V_per_m2": 2.73, "asymmetry": 0.08, "isotope": "2H", "quadrupole_coupling_size_MHz": 0.188, "highest_NQR_line_MHz": 0.145}, "H23": {"Vzz_1e21_V_per_m2": 2.83, "asymmetry": 0.0, "isotope": "2H", "quadrupole_coupling_size_MHz": 0.196, "highest_NQR_line_MHz": 0.147}, "H24": {"Vzz_1e21_V_per_m2": 2.82, "asymmetry": 0.0, "isotope": "2H", "quadrupole_coupling_size_MHz": 0.195, "highest_NQR_line_MHz": 0.146}, "H25": {"Vzz_1e21_V_per_m2": 2.86, "asymmetry": 0.01, "isotope": "2H", "quadrupole_coupling_size_MHz": 0.198, "highest_NQR_line_MHz": 0.149}, "H26": {"Vzz_1e21_V_per_m2": 2.84, "asymmetry": 0.01, "isotope": "2H", "quadrupole_coupling_size_MHz": 0.196, "highest_NQR_line_MHz": 0.147}, "C1": {"Vzz_1e21_V_per_m2": 3.72, "asymmetry": 0.05}, "C2": {"Vzz_1e21_V_per_m2": 1.49, "asymmetry": 0.13}, "C3": {"Vzz_1e21_V_per_m2": 1.41, "asymmetry": 0.25}, "C4": {"Vzz_1e21_V_per_m2": 1.32, "asymmetry": 0.1}, "C5": {"Vzz_1e21_V_per_m2": 3.73, "asymmetry": 0.08}, "C6": {"Vzz_1e21_V_per_m2": 4.02, "asymmetry": 0.01}, "C7": {"Vzz_1e21_V_per_m2": 1.02, "asymmetry": 0.22}, "C8": {"Vzz_1e21_V_per_m2": 1.21, "asymmetry": 0.24}, "O1": {"Vzz_1e21_V_per_m2": -15.2, "asymmetry": 0.83, "Vzz_axis": "at 84° to its shortest bond (to C)", "isotope": "17O", "quadrupole_coupling_size_MHz": 9.41, "highest_NQR_line_MHz": 2.56}, "O2": {"Vzz_1e21_V_per_m2": -9.68, "asymmetry": 0.82, "Vzz_axis": "at 81° to the line to its nearest atom, an H", "isotope": "17O", "quadrupole_coupling_size_MHz": 5.99, "highest_NQR_line_MHz": 1.63}, "O3": {"Vzz_1e21_V_per_m2": -16.6, "asymmetry": 0.94, "Vzz_axis": "at 88° to the line to its nearest atom, an H", "isotope": "17O", "quadrupole_coupling_size_MHz": 10.3, "highest_NQR_line_MHz": 2.75}, "O4": {"Vzz_1e21_V_per_m2": 13.3, "asymmetry": 0.09, "Vzz_axis": "towards a neighbouring C", "isotope": "17O", "quadrupole_coupling_size_MHz": 8.25, "highest_NQR_line_MHz": 2.47}}}, "structure": {"cell": {"a": 8.752, "b": 9.046, "c": 9.615, "alpha": 72.05, "beta": 63.39, "gamma": 81.18}, "sites": [["Pt", "2i", 0.0336, 0.0503, 0.1358], ["Pt", "2i", 0.2287, 0.2414, 0.7503], ["H", "2i", 0.0418, 0.2058, 0.516], ["H", "2i", 0.0395, 0.6759, 0.005], ["H", "2i", -0.0295, 0.3736, 0.588], ["H", "2i", 0.0784, 0.9482, 0.5636], ["H", "2i", 0.1001, 0.76, 0.6846], ["H", "2i", 0.0908, 0.5095, 0.7027], ["H", "2i", 0.1762, 0.7741, 0.3514], ["H", "2i", 0.1769, 0.3941, 0.2582], ["H", "2i", 0.1523, 0.4229, 0.0211], ["H", "2i", 0.2141, 0.0509, 0.2927], ["H", "2i", 0.246, 0.4852, 0.5112], ["H", "2i", 0.2475, 0.9082, 0.6246], ["H", "2i", 0.2969, 0.1844, 0.0967], ["H", "2i", 0.3378, 0.8186, 0.8018], ["H", "2i", 0.2848, 0.5734, 0.1647], ["H", "2i", 0.3354, -0.0189, 0.1192], ["H", "2i", 0.3041, 0.1758, 0.4807], ["H", "2i", 0.3116, 0.5357, 0.6407], ["H", "2i", 0.3851, 0.4074, 0.0967], ["H", "2i", 0.2933, 0.7984, 0.0055], ["H", "2i", 0.4145, 0.3754, 0.8242], ["H", "2i", 0.4415, 0.9395, 0.8466], ["H", "2i", 0.4641, 0.2973, 0.45], ["H", "2i", 0.4617, 0.0975, 0.5546], ["H", "2i", 0.4786, 0.1771, 0.8331], ["H", "2i", 0.4535, 0.6796, 0.3565], ["C", "2i", 0.0448, 0.7519, 0.3793], ["C", "2i", 0.1146, 0.8843, 0.6609], ["C", "2i", 0.243, 0.0697, 0.1657], ["C", "2i", 0.2205, 0.4685, 0.6371], ["C", "2i", 0.2625, 0.4692, 0.1427], ["C", "2i", 0.3217, 0.882, 0.8878], ["C", "2i", 0.3812, 0.1995, 0.5345], ["C", "2i", 0.4413, 0.2841, 0.7632], ["O", "2i", -0.0093, 0.18, 0.7567], ["O", "2i", 0.068, 0.2731, 0.9952], ["O", "2i", 0.1903, 0.5158, 0.0294], ["O", "2i", 0.1859, 0.9937, 0.9004]], "relaxed_in": "r²SCAN+rVV10", "starting_structure": "a measured one from the Crystallography Open Database"}, "ground_state": {"method": "r²SCAN+rVV10", "program": "dft", "energy_above_hull_meV_per_atom": 181, "magnetic_order": "none"}, "notes_on_the_results": {"notes": ["In 10²¹ V/m², Vzz comes out as −9.34 (asymmetry 0.70) at Pt1 and −14.6 (asymmetry 0.73) at Pt2. That isn't given as a value, since it's what is left of large parts that cancel, on which our codes have disagreed.", "By Löwdin's projections, O1's p orbital along the axis of Vzz holds 1.86 electrons, and the two across it 1.50 each on average; O3's p orbital along the axis of Vzz holds 1.92 electrons, and the two across it 1.50 each on average; O4's p orbital along the axis of Vzz holds 1.40 electrons, and the two across it 1.76 each on average. These counts move charge from anions to cations, so they compare only between sites with like neighbours, and to about 0.03 electron. In our tests such counts followed large changes of a gradient, but not always those of about 10%.", "Where the asymmetry is near 1, Vzz's sign and axis say little.", "The remaining notes are on the crystal's structure and ground state.", "Its volume ends 5% smaller than in the measured structure from which it began. The calculation leaves out thermal and zero-point expansion."]}, "run_times": {"this_property": ["r²SCAN+rVV10 single point with electric field gradients (80 atoms, 64 k-points): 46 s on 16 vCPUs (Intel Xeon).", "r²SCAN+rVV10 single point (80 atoms, 64 k-points): 36 s on 16 vCPUs (AMD EPYC).", "Together these used 22 vCPU-minutes."]}}